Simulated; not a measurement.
{"series": "Ions by the loss of OH from M(OH)(OEt), in the gas", "what_changes": "the central atom, M", "about": "These values are gathered from the members' own records, and the series may have further members that aren't given here. A pair of members is compared in the methods that have both. The methods disagree on it if two put it in opposite orders, each by more than any stated margin, and it's otherwise too close to tell if one is within that margin. Signs are counted likewise. A percentage is null where the mean size is within the margin. Agreement between methods doesn't show that they're right.", "quantities": [{"quantity": "the threshold at 0 K of dissociative attachment, with the electron on what is lost, in eV", "methods_and_checks": ["A threshold is the least energy that an electron has to bring for the parts at rest, with no barrier or resonance calculated, and a negative one means that the step gives out energy. Single points in PySCF, in a triple-zeta basis with diffuse functions (quadruple zeta for CCSD(T)), on ωB97X-D3(BJ) structures, with a shared spin–orbit shift and, unless the value is vertical, zero-point energy. A member may never have been made. Each ion has the lowest form that any start reached. Other isomers weren't searched for, and may lie lower. Thresholds of attachment aren't checked against measurements."], "members": [{"member": "e⁻ + Mg(OH)(OEt) → Mg(OEt) + OH⁻", "ωB97M-V": 2.98, "PBE0-D3(BJ)": 2.8, "r²SCAN-D4": 2.82, "B2GP-PLYP-D3(BJ)": 2.86, "CCSD(T)": 2.93}, {"member": "e⁻ + Si(OH)(OEt) → Si(OEt) + OH⁻", "ωB97M-V": 3.67, "PBE0-D3(BJ)": 3.55, "r²SCAN-D4": 3.55, "B2GP-PLYP-D3(BJ)": 3.53, "CCSD(T)": 3.55}, {"member": "e⁻ + S(OH)(OEt) → S(OEt) + OH⁻", "ωB97M-V": 1.44, "PBE0-D3(BJ)": 1.46, "r²SCAN-D4": 1.38, "B2GP-PLYP-D3(BJ)": 1.27, "CCSD(T)": 1.32}, {"member": "e⁻ + Se(OH)(OEt) → Se(OEt) + OH⁻", "ωB97M-V": 1.14, "PBE0-D3(BJ)": 1.21, "r²SCAN-D4": 1.16, "B2GP-PLYP-D3(BJ)": 1.07, "CCSD(T)": 1.13}, {"member": "e⁻ + Te(OH)(OEt) → Te(OEt) + OH⁻", "ωB97M-V": 1.12, "PBE0-D3(BJ)": 1.19, "r²SCAN-D4": 1.15, "B2GP-PLYP-D3(BJ)": 1.08, "CCSD(T)": 1.14}], "agreement": {"margin": 0.05, "all methods": {"on_each_member's_sign": {"agree": 5, "disagree": 0}, "on_each_pair's_order": {"agree": 9, "disagree": 0, "too_close_to_tell": 1}}, "PBE0-D3(BJ) against ωB97M-V": {"on_each_member's_sign": {"agree": 5, "disagree": 0}, "on_each_pair's_order": {"agree": 9, "disagree": 0, "too_close_to_tell": 1}, "mean_difference": -0.028, "mean_absolute_difference_as_percent_of_the_mean_size": 4.4, "mean_absolute_difference_in_changes_between_members_as_percent_of_their_mean_size": 9.9}, "r²SCAN-D4 against ωB97M-V": {"on_each_member's_sign": {"agree": 5, "disagree": 0}, "on_each_pair's_order": {"agree": 9, "disagree": 0, "too_close_to_tell": 1}, "mean_difference": -0.058, "mean_absolute_difference_as_percent_of_the_mean_size": 3.8, "mean_absolute_difference_in_changes_between_members_as_percent_of_their_mean_size": 7.5}, "B2GP-PLYP-D3(BJ) against ωB97M-V": {"on_each_member's_sign": {"agree": 5, "disagree": 0}, "on_each_pair's_order": {"agree": 9, "disagree": 0, "too_close_to_tell": 1}, "mean_difference": -0.108, "mean_absolute_difference_as_percent_of_the_mean_size": 5.2, "mean_absolute_difference_in_changes_between_members_as_percent_of_their_mean_size": 4.8}, "CCSD(T) against ωB97M-V": {"on_each_member's_sign": {"agree": 5, "disagree": 0}, "on_each_pair's_order": {"agree": 9, "disagree": 0, "too_close_to_tell": 1}, "mean_difference": -0.056, "mean_absolute_difference_as_percent_of_the_mean_size": 3.1, "mean_absolute_difference_in_changes_between_members_as_percent_of_their_mean_size": 5.6}}}, {"quantity": "the threshold at 0 K of dissociative ionisation, in eV", "methods_and_checks": ["A threshold is the least energy that an electron has to bring for the parts at rest, with no barrier or resonance calculated, and a negative one means that the step gives out energy. Single points in PySCF, in a triple-zeta basis with diffuse functions (quadruple zeta for CCSD(T)), on ωB97X-D3(BJ) structures, with a shared spin–orbit shift and, unless the value is vertical, zero-point energy. A member may never have been made. Each ion has the lowest form that any start reached. Other isomers weren't searched for, and may lie lower. The check that follows covers only the members that are marked as within it. On 16 measured thresholds of dissociative ionisation (of halomethanes, three hydrides and three carbonyls), ωB97M-V is off by a mean of 0.25 eV (2.1%), which passes the limit of 3% that was set beforehand, as do its trends."], "members": [{"member": "e⁻ + Mg(OH)(OEt) → Mg(OEt)⁺ + OH + 2 e⁻", "ωB97M-V": 11.87, "PBE0-D3(BJ)": 11.74, "r²SCAN-D4": 11.77, "B2GP-PLYP-D3(BJ)": 11.91, "CCSD(T)": 11.99}, {"member": "e⁻ + Si(OH)(OEt) → Si(OEt)⁺ + OH + 2 e⁻", "ωB97M-V": 11.29, "PBE0-D3(BJ)": 11.35, "r²SCAN-D4": 11.4, "B2GP-PLYP-D3(BJ)": 11.3, "CCSD(T)": 11.42}, {"member": "e⁻ + S(OH)(OEt) → S(OEt)⁺ + OH + 2 e⁻", "ωB97M-V": 11.81, "PBE0-D3(BJ)": 11.64, "r²SCAN-D4": 11.5, "B2GP-PLYP-D3(BJ)": 11.58, "CCSD(T)": 11.8}, {"member": "e⁻ + Se(OH)(OEt) → Se(OEt)⁺ + OH + 2 e⁻", "ωB97M-V": 11.4, "PBE0-D3(BJ)": 11.28, "r²SCAN-D4": 11.22, "B2GP-PLYP-D3(BJ)": 11.27, "CCSD(T)": 11.48}], "agreement": {"margin": 0.05, "all methods": {"on_each_member's_sign": {"agree": 4, "disagree": 0}, "on_each_pair's_order": {"agree": 5, "disagree": 1}}, "PBE0-D3(BJ) against ωB97M-V": {"on_each_member's_sign": {"agree": 4, "disagree": 0}, "on_each_pair's_order": {"agree": 5, "disagree": 1}, "mean_difference": -0.09, "mean_absolute_difference_as_percent_of_the_mean_size": 1.0, "mean_absolute_difference_in_changes_between_members_as_percent_of_their_mean_size": 32.6}, "r²SCAN-D4 against ωB97M-V": {"on_each_member's_sign": {"agree": 4, "disagree": 0}, "on_each_pair's_order": {"agree": 5, "disagree": 1}, "mean_difference": -0.12, "mean_absolute_difference_as_percent_of_the_mean_size": 1.5, "mean_absolute_difference_in_changes_between_members_as_percent_of_their_mean_size": 62.3}, "B2GP-PLYP-D3(BJ) against ωB97M-V": {"on_each_member's_sign": {"agree": 4, "disagree": 0}, "on_each_pair's_order": {"agree": 5, "disagree": 0, "too_close_to_tell": 1}, "mean_difference": -0.0775, "mean_absolute_difference_as_percent_of_the_mean_size": 0.9, "mean_absolute_difference_in_changes_between_members_as_percent_of_their_mean_size": 44.2}, "CCSD(T) against ωB97M-V": {"on_each_member's_sign": {"agree": 4, "disagree": 0}, "on_each_pair's_order": {"agree": 6, "disagree": 0}, "mean_difference": 0.08, "mean_absolute_difference_as_percent_of_the_mean_size": 0.7, "mean_absolute_difference_in_changes_between_members_as_percent_of_their_mean_size": 21.4}}}, {"quantity": "the threshold at 0 K of dissociative attachment, with the electron on what remains, in eV", "methods_and_checks": ["A threshold is the least energy that an electron has to bring for the parts at rest, with no barrier or resonance calculated, and a negative one means that the step gives out energy. Single points in PySCF, in a triple-zeta basis with diffuse functions (quadruple zeta for CCSD(T)), on ωB97X-D3(BJ) structures, with a shared spin–orbit shift and, unless the value is vertical, zero-point energy. A member may never have been made. Each ion has the lowest form that any start reached. Other isomers weren't searched for, and may lie lower. Thresholds of attachment aren't checked against measurements."], "members": [{"member": "e⁻ + Mg(OH)(OEt) → Mg(OEt)⁻ + OH", "ωB97M-V": 3.4, "PBE0-D3(BJ)": 3.19, "r²SCAN-D4": 3.33, "B2GP-PLYP-D3(BJ)": 3.48, "CCSD(T)": 3.47}, {"member": "e⁻ + Si(OH)(OEt) → Si(OEt)⁻ + OH", "ωB97M-V": 5.03, "PBE0-D3(BJ)": 4.58, "r²SCAN-D4": 4.54, "B2GP-PLYP-D3(BJ)": 4.91, "CCSD(T)": 4.89}, {"member": "e⁻ + S(OH)(OEt) → S(OEt)⁻ + OH", "ωB97M-V": 1.48, "PBE0-D3(BJ)": 1.49, "r²SCAN-D4": 1.44, "B2GP-PLYP-D3(BJ)": 1.42, "CCSD(T)": 1.42}, {"member": "e⁻ + Se(OH)(OEt) → Se(OEt)⁻ + OH", "ωB97M-V": 1.02, "PBE0-D3(BJ)": 1.03, "r²SCAN-D4": 1.02, "B2GP-PLYP-D3(BJ)": 1.02, "CCSD(T)": 1.03}], "agreement": {"margin": 0.05, "all methods": {"on_each_member's_sign": {"agree": 4, "disagree": 0}, "on_each_pair's_order": {"agree": 6, "disagree": 0}}, "PBE0-D3(BJ) against ωB97M-V": {"on_each_member's_sign": {"agree": 4, "disagree": 0}, "on_each_pair's_order": {"agree": 6, "disagree": 0}, "mean_difference": -0.16, "mean_absolute_difference_as_percent_of_the_mean_size": 6.2, "mean_absolute_difference_in_changes_between_members_as_percent_of_their_mean_size": 11.5}, "r²SCAN-D4 against ωB97M-V": {"on_each_member's_sign": {"agree": 4, "disagree": 0}, "on_each_pair's_order": {"agree": 6, "disagree": 0}, "mean_difference": -0.15, "mean_absolute_difference_as_percent_of_the_mean_size": 5.5, "mean_absolute_difference_in_changes_between_members_as_percent_of_their_mean_size": 10.8}, "B2GP-PLYP-D3(BJ) against ωB97M-V": {"on_each_member's_sign": {"agree": 4, "disagree": 0}, "on_each_pair's_order": {"agree": 6, "disagree": 0}, "mean_difference": -0.025, "mean_absolute_difference_as_percent_of_the_mean_size": 2.4, "mean_absolute_difference_in_changes_between_members_as_percent_of_their_mean_size": 4.7}, "CCSD(T) against ωB97M-V": {"on_each_member's_sign": {"agree": 4, "disagree": 0}, "on_each_pair's_order": {"agree": 6, "disagree": 0}, "mean_difference": -0.03, "mean_absolute_difference_as_percent_of_the_mean_size": 2.6, "mean_absolute_difference_in_changes_between_members_as_percent_of_their_mean_size": 5.0}}}]}